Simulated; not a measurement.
{"formula": "Pd2AgAu", "space_group": "Imma", "property": "relaxed structure and formation energy", "method": {"name": "r²SCAN", "program": "dft", "known_error": "On alloys and other crystals with few anions or none in our tests, it missed measured formation enthalpies by 0.05 eV per atom and volumes by 1.5% on average. Its competing phases and elements may have used any of our builds. Put on one zero, their energies agreed within 0.13 meV per atom in nine of ten, but about one magnetic run in fifty ended in another state."}, "notes": ["A learned potential took the relaxation's first steps, and DFT finished it. No distortion of lower symmetry was looked for, except any that an order of spins or orbitals brings, so the crystal may be unstable against one.", "The values with spin–orbit coupling rest on a further run, with no atom moved. All the others leave it out.", "The hull is built from a list of measured and predicted phases of these elements, in the same method. Most of those were relaxed by a learned potential and then loosely by DFT, which in a few left the potential's cell as it was.", "In our tests the cohesive energies of 22 transition metals missed by 0.4 eV per atom on average, and a compound carries its elements' errors in proportion.", "The states at the Fermi level are averaged over about 0.1 eV.", "A label such as Pd1 counts that element's sites, in the structure's order.", "The formation energy is relative to fcc Pd (ferromagnetic in r²SCAN, unlike the real metal; the moments lower that metal by about 10 meV per Pd atom), fcc Ag and fcc Au."], "structure": {"cell": {"a": 5.639, "b": 8.059, "c": 5.655}, "sites": [["Pd", "4a", 0, 0, 0], ["Pd", "4c", 0.25, 0.25, 0.25], ["Ag", "4d", 0.25, 0.25, 0.75], ["Au", "4b", 0, 0, 0.5]], "relaxed_in": "r²SCAN", "before_relaxation": {"source": "a guess, made by putting other elements into another crystal's structure, and relaxing or resizing it with learned potentials", "space_group": "Imma", "cell": {"a": 5.646, "b": 8.047, "c": 5.674}, "sites": [["Pd", "4a", 0, 0, 0], ["Pd", "4c", 0.25, 0.25, 0.25], ["Ag", "4d", 0.25, 0.25, 0.75], ["Au", "4b", 0, 0, 0.5]]}}, "values": {"formation_energy_eV_per_atom": -0.104, "energy_above_hull_meV_per_atom": 0, "cohesive_energy_eV_per_atom": 3.73, "band_gap_eV": 0.0, "states_at_fermi_level_per_eV_per_atom": 0.48, "unenhanced_sommerfeld_coefficient_mJ_per_K2_per_mol_of_atoms": 1.14, "density_g_per_cm3": 13.38, "volume_Å3_per_atom": 16.06, "magnetic_order": "none", "formation_energy_with_spin_orbit_eV_per_atom": -0.109, "band_gap_with_spin_orbit_eV": 0.0, "states_at_fermi_level_with_spin_orbit_per_eV_per_atom": 0.5, "dimensions_of_bonding": 3, "is_polar": false, "nearest_neighbours_Å": {"Ag–Ag": 2.82, "Pd–Au": 2.82, "Pd–Pd": 2.82}, "neighbours": {"Pd1": "4 Au (2 at 2.82 and 2 at 2.83 Å), 4 Pd at 2.84 Å and 4 Ag at 2.84 Å [cuboctahedron]", "Pd2": "6 Pd (2 at 2.82 and 4 at 2.84 Å), 2 Ag at 2.83 Å and 4 Au at 2.84 Å [cuboctahedron]", "Ag": "2 Ag at 2.82 Å, 6 Pd (2 at 2.83 and 4 at 2.84 Å) and 4 Au at 2.84 Å [cuboctahedron]", "Au": "8 Pd (2 at 2.82, 2 at 2.83 and 4 at 2.84 Å) and 4 Ag at 2.84 Å [cuboctahedron]"}, "shortest_distances_of_other_pairs_Å": {"Au–Au": 3.99}, "lowest_mixture_of_other_formulas": [{"formula": "Pd5Ag2Au4", "space_group": "P-1", "share_of_atoms": 0.611, "formation_energy_eV_per_atom": -0.114, "structure_is_from": "Alexandria"}, {"formula": "Pd6Ag5Au", "space_group": "C2/m", "share_of_atoms": 0.333, "formation_energy_eV_per_atom": -0.084, "structure_is_from": "OQMD"}, {"formula": "Pd", "share_of_atoms": 0.056}], "energy_above_that_mixture_meV_per_atom": -7}, "notes_on_the_results": {"notes": ["Learned potentials relaxed some other structures of this formula and put them higher, and DFT didn't calculate them, so one may still be lower. The nearest are in space groups I4/mmm and R3m, and are estimated to lie about 25 and 65 meV per atom higher.", "The relaxed crystal is itself among the listed phases, one built by analogy with a form of LiPd₂Au.", "No lower state came from starting with parallel spins."]}, "run_times": {"relaxation_and_ground_state": ["The learned potential PET-MAD, first guess at the structure, which DFT may not use (8 atoms): 17 s on 4 vCPUs (AMD EPYC).", "r²SCAN single point, 5 runs (8 atoms): from 9 s (245 k-points, light settings) to 22 s (9×9×9 k-mesh) on 4 vCPUs (AMD EPYC), summing to 78 s.", "r²SCAN relaxation, 2 runs (8 atoms): 9 s (300 k-points, 6 steps) and 12 s (9×9×9 k-mesh, 4 steps) on 16 vCPUs (AMD EPYC).", "r²SCAN single point with band energies (8 atoms, 7×7×7 k-mesh, bands at 254 k-points): 10 s on 16 vCPUs (AMD EPYC).", "r²SCAN single point with density of states (8 atoms, 5×5×5 k-mesh, 10×10×10 k-mesh for the density of states): 24 s on 4 vCPUs (AMD EPYC).", "r²SCAN+SOC single point with density of states (8 atoms, 5×5×5 k-mesh, 10×10×10 k-mesh for the density of states): 21 s on 16 vCPUs (AMD EPYC).", "Together these used 22 vCPU-minutes."]}}